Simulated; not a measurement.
{"formula": "C19H12INO", "space_group": "P2_1", "property": "electric field gradients and quadrupole couplings", "method": {"name": "r²SCAN+rVV10", "program": "dft", "known_error": "In our tests on 74 crystals, 83 quadrupole couplings of various elements lay typically 10% from the measured ones, and within 25% four times in five, though small ones can be far off."}, "notes": ["The gradients are for atoms at rest. Vzz is the tensor's principal value of largest size. A coupling is the size of eQVzz/h, for the isotope's tabulated quadrupole moment Q (Stone, IAEA, INDC(NDS)-0833, 2021). A site's number counts its element's sites in the structure's order.", "Spin–orbit coupling is left out, which can move the gradients at and beside I. In our tests it moved some heavy elements' by next to nothing, and Bi's in Bi₂Se₃ by over half.", "Our tests had no ²H, and no ¹⁴N in a molecule. Where water or a CH₃, NH₃ or NH₄ group turns, a measured coupling is an average, and can be far smaller.", "The remaining notes are on the crystal's structure and ground state.", "In a crystal of molecules, the gap in r²SCAN+rVV10 was typically 35 to 45% narrower than by G₀W₀ in our tests."], "caution": "Some of these results are doubtful; see the notes after them.", "structure": {"cell": {"a": 7.591, "b": 7.867, "c": 12.563, "beta": 98.53}, "sites": [["C", "2a", -0.0185, 0, 0.2871], ["C", "2a", 0.0928, 0.6698, 0.5653], ["C", "2a", 0.0774, 0.1531, 0.4894], ["C", "2a", 0.1408, 0.5918, 0.6662], ["C", "2a", 0.1564, 0.6129, 0.0476], ["C", "2a", 0.1581, 0.9834, 0.3403], ["C", "2a", 0.1789, 0.723, 0.9661], ["C", "2a", 0.1972, 0.6676, 0.1551], ["C", "2a", 0.2053, 0.0588, 0.4438], ["C", "2a", 0.2425, 0.8898, 0.9879], ["C", "2a", 0.2548, 0.8303, 0.1813], ["C", "2a", 0.2729, 0.0024, 0.9048], ["C", "2a", 0.2788, 0.9456, 0.097], ["C", "2a", 0.2881, 0.8934, 0.2931], ["C", "2a", 0.3332, 0.1648, 0.9276], ["C", "2a", 0.3392, 0.1139, 0.1181], ["C", "2a", 0.3643, 0.2208, 0.0353], ["C", "2a", 0.3805, 0.0323, 0.4974], ["C", "2a", 0.499, 0.9412, 0.4497], ["H", "2a", 0.0567, 0.4374, 0.7898], ["H", "2a", 0.1079, 0.4851, 0.0301], ["H", "2a", 0.1158, 0.21, 0.5682], ["H", "2a", 0.1916, 0.7411, 0.53], ["H", "2a", 0.1475, 0.6827, 0.8829], ["H", "2a", 0.2763, 0.6022, 0.7074], ["H", "2a", 0.249, 0.9576, 0.8222], ["H", "2a", 0.3597, 0.248, 0.863], ["H", "2a", 0.365, 0.1591, 0.2004], ["H", "2a", 0.365, 0.4153, 0.5153], ["H", "2a", 0.4196, 0.0836, 0.5777], ["H", "2a", 0.4108, 0.3493, 0.0531], ["O", "2a", 0.4249, 0.2934, 0.6943], ["N", "2a", 0.4545, 0.8743, 0.3471], ["I", "2a", 0.1675, 0.4939, 0.2784]], "relaxed_in": "r²SCAN+rVV10", "starting_structure": "a measured one from the Crystallography Open Database"}, "values": {"sites": {"C1": {"Vzz_1e21_V_per_m2": 2.7, "asymmetry": 0.32}, "C2": {"Vzz_1e21_V_per_m2": 3.1, "asymmetry": 0.12}, "C3": {"Vzz_1e21_V_per_m2": 3.12, "asymmetry": 0.24}, "C4": {"Vzz_1e21_V_per_m2": 3.23, "asymmetry": 0.12}, "C5": {"Vzz_1e21_V_per_m2": 2.58, "asymmetry": 0.44}, "C6": {"Vzz_1e21_V_per_m2": 2.58, "asymmetry": 0.34}, "C7": {"Vzz_1e21_V_per_m2": 2.98, "asymmetry": 0.16}, "C8": {"Vzz_1e21_V_per_m2": -3.03, "asymmetry": 0.53}, "C9": {"Vzz_1e21_V_per_m2": 2.63, "asymmetry": 0.17}, "C10": {"Vzz_1e21_V_per_m2": 2.75, "asymmetry": 0.15}, "C11": {"Vzz_1e21_V_per_m2": 1.35, "asymmetry": 0.85}, "C12": {"Vzz_1e21_V_per_m2": 2.87, "asymmetry": 0.34}, "C13": {"Vzz_1e21_V_per_m2": 2.56, "asymmetry": 0.31}, "C14": {"Vzz_1e21_V_per_m2": -1.79, "asymmetry": 0.33}, "C15": {"Vzz_1e21_V_per_m2": 3.35, "asymmetry": 0.13}, "C16": {"Vzz_1e21_V_per_m2": 2.67, "asymmetry": 0.34}, "C17": {"Vzz_1e21_V_per_m2": 3.28, "asymmetry": 0.09}, "C18": {"Vzz_1e21_V_per_m2": 3.33, "asymmetry": 0.17}, "C19": {"Vzz_1e21_V_per_m2": -2.92, "asymmetry": 0.15}, "H1": {"Vzz_1e21_V_per_m2": 2.86, "asymmetry": 0.07, "isotope": "2H", "quadrupole_coupling_size_MHz": 0.198, "highest_NQR_line_MHz": 0.152}, "H2": {"Vzz_1e21_V_per_m2": 2.87, "asymmetry": 0.08, "isotope": "2H", "quadrupole_coupling_size_MHz": 0.198, "highest_NQR_line_MHz": 0.152}, "H3": {"Vzz_1e21_V_per_m2": 2.78, "asymmetry": 0.06, "isotope": "2H", "quadrupole_coupling_size_MHz": 0.192, "highest_NQR_line_MHz": 0.147}, "H4": {"Vzz_1e21_V_per_m2": 2.89, "asymmetry": 0.06, "isotope": "2H", "quadrupole_coupling_size_MHz": 0.2, "highest_NQR_line_MHz": 0.153}, "H5": {"Vzz_1e21_V_per_m2": 2.87, "asymmetry": 0.07, "isotope": "2H", "quadrupole_coupling_size_MHz": 0.198, "highest_NQR_line_MHz": 0.152}, "H6": {"Vzz_1e21_V_per_m2": 2.88, "asymmetry": 0.06, "isotope": "2H", "quadrupole_coupling_size_MHz": 0.199, "highest_NQR_line_MHz": 0.152}, "H7": {"Vzz_1e21_V_per_m2": 2.87, "asymmetry": 0.06, "isotope": "2H", "quadrupole_coupling_size_MHz": 0.198, "highest_NQR_line_MHz": 0.152}, "H8": {"Vzz_1e21_V_per_m2": 2.74, "asymmetry": 0.06, "isotope": "2H", "quadrupole_coupling_size_MHz": 0.19, "highest_NQR_line_MHz": 0.145}, "H9": {"Vzz_1e21_V_per_m2": 2.89, "asymmetry": 0.08, "isotope": "2H", "quadrupole_coupling_size_MHz": 0.2, "highest_NQR_line_MHz": 0.153}, "H10": {"Vzz_1e21_V_per_m2": 2.88, "asymmetry": 0.09, "isotope": "2H", "quadrupole_coupling_size_MHz": 0.199, "highest_NQR_line_MHz": 0.154}, "H11": {"Vzz_1e21_V_per_m2": 2.66, "asymmetry": 0.04, "isotope": "2H", "quadrupole_coupling_size_MHz": 0.184, "highest_NQR_line_MHz": 0.14}, "H12": {"Vzz_1e21_V_per_m2": 2.85, "asymmetry": 0.05, "isotope": "2H", "quadrupole_coupling_size_MHz": 0.197, "highest_NQR_line_MHz": 0.15}, "O": {"Vzz_1e21_V_per_m2": 25.2, "asymmetry": 0.59, "isotope": "17O", "quadrupole_coupling_size_MHz": 15.6, "highest_NQR_line_MHz": 4.42}, "N": {"Vzz_1e21_V_per_m2": 3.02, "asymmetry": 0.19, "isotope": "14N", "quadrupole_coupling_size_MHz": 1.49, "highest_NQR_line_MHz": 1.19}, "I": {"Vzz_1e21_V_per_m2": 108, "asymmetry": 0.09, "Vzz_axis": "towards a neighbouring C", "isotope": "127I", "quadrupole_coupling_size_MHz": 1789, "highest_NQR_line_MHz": 536}}}, "ground_state": {"method": "r²SCAN+rVV10", "program": "dft", "energy_above_hull_meV_per_atom": 281, "magnetic_order": "none"}, "notes_on_the_results": {"notes": ["Among the atoms of I, Vzz lies along 2 different directions.", "By Löwdin's projections, I's p orbital along the axis of Vzz holds 1.11 electrons, and the two across it 1.94 each on average. These counts move charge from anions to cations, so they compare only between sites with like neighbours, and to about 0.03 electron. In our tests such counts followed large changes of a gradient, but not always those of about 10%.", "Where the asymmetry is near 1, Vzz's sign and axis say little.", "The remaining notes are on the crystal's structure and ground state.", "Its volume ends 5% smaller and its cell's a ends 8% shorter than in the measured structure from which it began. The calculation leaves out thermal and zero-point expansion."]}, "run_times": {"this_property": ["r²SCAN+rVV10 single point with electric field gradients (68 atoms, 60 k-points): 83 s on 16 vCPUs (Intel Xeon).", "r²SCAN+rVV10 single point (68 atoms, 60 k-points): 2.1 min on 16 vCPUs (Intel Xeon).", "Together these used 56 vCPU-minutes."]}}